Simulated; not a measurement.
{"property": "core-level binding energies and their shifts (XPS)", "surface": "bare Pt(111)", "species": "GaEt3 (triethylgallium), after a reaction on the surface. It is split into C2H5Ga (bonded to the surface's Pt) and 2 × C2H5 (bonded to the surface's Pt). Within the adsorbate 2 Ga–C bonds opened.", "structure_from": "r²SCAN+rVV10 in our DFT code relaxed it, after a search with a learned potential. That search was for the whole adsorbate and met this product on the way, so other products may lie lower, and the barrier to it wasn't calculated. In that functional it lies at -4.52 eV from the clean slab and the free adsorbate.", "series": ["Core levels of the products of the adsorption of GaEt3 on the close-packed faces of bare metals, changing the metal"], "slab": "The slab was cut from the bulk crystal, with 4 atomic layers. The lowest 2 are held at the bulk's places. Here its cell has 64 Pt, Ga, 6 C and 15 H in all, on 1.07 nm², which makes 0.94 of the added species per nm².", "definition": "A binding energy is the energy that takes one electron out of that atom's core shell, with the other electrons relaxed and the nuclei held, as in the main line of an X-ray photoelectron spectrum (XPS). It counts from the Fermi level. For a shift from a gas, the clean face's work function is added. A shift is this line less the other, so that a positive one is a higher binding energy. Its initial-state part is the change in the depth of the shell's Kohn–Sham level without a hole, and its final-state part is the rest, which is negative where the hole is better screened. Satellites, multiplets and vibrations are left out.", "method": "Plane-wave PAW DFT in VASP 6.6.1, in r²SCAN, RPBE and PBEsol, all on that one structure, with a cutoff of 450 eV, real-space projectors, Gaussian smearing of 0.15 eV, a Γ-centred 3×3 mesh, and the Coulomb kernel cut off across the vacuum. The PAW files are Pt, Ga_d, C and H. Each energy is the difference of two self-consistent total energies, with and without the hole (ΔSCF). The hole is spherical and has no spin, and the rest of the core is frozen. The runs have no spin. The electron goes to the Fermi level. Our own classical correction, for a charge and its mirror image with the calculated dipole, takes out the repulsion of the hole's periodic images. Charges are Bader's, from critic2, and count the hole's own. They're only a rough guide to a shift, since a hole makes its atom's basin swell, and the border between two atoms of one element moves easily. So a species' gain of Bader electrons overstates what the hole draws from the slab, most of all where its atom is bonded to the surface. A bond here is a distance within about 0.4 Å of the sum of two covalent radii.", "scale": "The calculation gives only differences, so each functional is made to match one measured line of each element, which no shift depends on: Ga 2p3/2 at 1116.4 eV from the Fermi level in gallium (as given by the X-Ray Data Booklet); C 1s at 290.84 eV in CH4 gas (as given by Wang and Chong, 2025); Pt 4f7/2 at 71.07 eV from the Fermi level in platinum (as given by NIST Technical Note 1289).", "known_errors": "Our lab check was on faces of metals, clean and with atoms or small molecules. r²SCAN missed 19 measured shifts of the substrate's own top atoms by 0.07 eV on average, or 20% of their mean size (RPBE by 0.06 eV and PBEsol by 0.06 eV), and by 0.1 at most, and had the right sign in 15 of the 15 of 0.2 eV or more. It missed 34 binding energies by 0.20 eV on average, or 0.05% (RPBE by 0.26 eV and PBEsol by 0.27 eV), and by 0.7 at most. In a change of those from one species or surface to another it missed by 0.29 eV, or 23% of the changes' mean size. That met our own marks. It had no case like this one, with such a species on this sort of substrate, so these values' errors may be larger. The scale of Ga is set in a metallic crystal, and carries over to other materials less well. On such scales r²SCAN's binding energies of gases were off from measurements by -0.1 to +0.1 eV for Sn, -1.2 to -0.3 eV for Ti, -1.1 to -0.3 eV for Cr, +0.3 to +0.4 eV for Fe and +0.2 to +0.9 eV for Co (at most 0.3%), and no other element was tested. A distance between such a line and another element's has that error too, and shifts between like compounds should be surer. On the molecules by which we chose the PAW files, r²SCAN's shifts differed on average from those of all-electron PySCF, whose whole core relaxes, by 0.04 eV for Ga (2%; 4 molecules; 0.29 eV in the final-state part alone), 0.05 eV for C (1%; 10 molecules; 0.03 eV in the final-state part alone) and 0.03 eV for Pt (2%; 3 molecules; 0.05 eV in the final-state part alone). In tests on Al, Cu or Ru, a line moved by 0.02 eV on average and 0.07 at most with the holes twice as far apart, at the same coverage (6 holes, in PBEsol); by 0.01 eV on average and 0.02 at most with a finer k-mesh (6 holes, in PBEsol); by 0.04 eV on average and 0.14 at most with a cutoff of 600 eV and exact projectors (6 holes, in r²SCAN). At the top of a tall species the holes' distance moved one by 0.11 eV. No thicker slab of a metal was tested. No shift of a surface species from a free molecule was checked against measurements, and such a one also has the error of the face's vacuum level. The lines are for this coverage, and include the field of the species in the other cells. In three PBEsol tests outside metals, a quarter of the coverage moved a line by 0.14 to 0.37 eV, or 14 to 27% of the species' change to the vacuum level. A line also depends on its structure: bonds 0.02 Å shorter moved one molecule's Hf 4f by 0.22 eV.", "substrate": {"about": "Its own lines are of a hole in a supercell of 64 atoms of the bulk crystal, at the slab's calculated lattice. The scales' crystals have lattices of their own, so even a pure metal's line can differ a little from the one that sets its scale.", "binding_energy_eV": {"Pt 4f7/2": {"r²SCAN": 71.06, "RPBE": 71.06, "PBEsol": 71.06}}, "clean_face's_work_function_eV": {"r²SCAN": 5.79, "RPBE": 5.53, "PBEsol": 5.84}, "work_function_with_the_species_in_r²SCAN_eV": 4.55}, "lines": [{"line": "Ga 2p3/2", "atom": "Ga1", "which_is": "Ga in C2H5Ga, bonded to C, and to 3 Pt of the surface", "atoms_like_it_with_itself": 1, "bond_lengths_ang": {"C": [1.95], "surface Pt": [2.44, 2.47, 2.48]}, "height_over_the_clean_face's_outermost_heavy_atom_ang": 1.9, "binding_energy_eV": {"r²SCAN": 1116.2, "RPBE": 1116.22, "PBEsol": 1116.19}, "shifts": [{"from": "free GaEt3's Ga bonded to 3 C", "eV": {"r²SCAN": -0.77, "RPBE": -0.85, "PBEsol": -0.64}, "initial-state_part_in_r²SCAN_eV": 2.1, "final-state_part_in_r²SCAN_eV": -2.87}], "in_r²SCAN": {"bader_charge_without_and_with_the_hole_e": [0.98, 1.02], "species'_gain_of_bader_electrons_with_the_hole": 0.94, "correction_for_the_hole's_images_already_included_eV": 0.0}}, {"line": "C 1s", "atom": "C2", "which_is": "C in C2H5, bonded to 2 H and C, and to Pt of the surface", "atoms_like_it_with_itself": 2, "bond_lengths_ang": {"H": [1.09, 1.09], "C": [1.51], "surface Pt": [2.07]}, "height_over_the_clean_face's_outermost_heavy_atom_ang": 2.3, "binding_energy_eV": {"r²SCAN": 283.27, "RPBE": 283.33, "PBEsol": 283.37}, "shifts": [{"from": "free GaEt3's C bonded to 2 H, C and Ga", "eV": {"r²SCAN": -0.43, "RPBE": -0.58, "PBEsol": -0.41}, "initial-state_part_in_r²SCAN_eV": 2.23, "final-state_part_in_r²SCAN_eV": -2.66}], "in_r²SCAN": {"bader_charge_without_and_with_the_hole_e": [-0.05, -1.03], "species'_gain_of_bader_electrons_with_the_hole": 0.83, "correction_for_the_hole's_images_already_included_eV": -0.01}}, {"line": "C 1s", "atom": "C3", "which_is": "C in C2H5Ga, bonded to 2 H, C and Ga", "atoms_like_it_with_itself": 1, "bond_lengths_ang": {"H": [1.09, 1.09], "C": [1.53], "Ga": [1.95]}, "height_over_the_clean_face's_outermost_heavy_atom_ang": 3.8, "binding_energy_eV": {"r²SCAN": 283.69, "RPBE": 283.78, "PBEsol": 283.8}, "shifts": [{"from": "free GaEt3's C bonded to 2 H, C and Ga", "eV": {"r²SCAN": -0.01, "RPBE": -0.13, "PBEsol": 0.03}, "initial-state_part_in_r²SCAN_eV": 2.04, "final-state_part_in_r²SCAN_eV": -2.05}], "in_r²SCAN": {"bader_charge_without_and_with_the_hole_e": [-0.33, -1.16], "species'_gain_of_bader_electrons_with_the_hole": 0.77, "correction_for_the_hole's_images_already_included_eV": -0.1}}, {"line": "C 1s", "atom": "C4", "which_is": "C in C2H5, bonded to 3 H and C", "atoms_like_it_with_itself": 2, "bond_lengths_ang": {"H": [1.09, 1.1, 1.1], "C": [1.51]}, "height_over_the_clean_face's_outermost_heavy_atom_ang": 2.9, "binding_energy_eV": {"r²SCAN": 283.67, "RPBE": 283.74, "PBEsol": 283.65}, "shifts": [{"from": "free GaEt3's C bonded to 3 H and C", "eV": {"r²SCAN": -0.86, "RPBE": -1.01, "PBEsol": -0.85}, "initial-state_part_in_r²SCAN_eV": 1.36, "final-state_part_in_r²SCAN_eV": -2.22}], "in_r²SCAN": {"bader_charge_without_and_with_the_hole_e": [-0.01, -1.12], "species'_gain_of_bader_electrons_with_the_hole": 0.55, "correction_for_the_hole's_images_already_included_eV": -0.05}}, {"line": "C 1s", "atom": "C5", "which_is": "C in C2H5Ga, bonded to 3 H and C", "atoms_like_it_with_itself": 1, "bond_lengths_ang": {"H": [1.09, 1.09, 1.09], "C": [1.53]}, "height_over_the_clean_face's_outermost_heavy_atom_ang": 4.1, "doubt": "The hole draws much of an electron from the slab, although it lies over 4 Å above the surface. That state may be weak in a spectrum, whose main line would then lie higher.", "binding_energy_eV": {"r²SCAN": 284.48, "RPBE": 284.57, "PBEsol": 284.47}, "shifts": [{"from": "free GaEt3's C bonded to 3 H and C", "eV": {"r²SCAN": -0.05, "RPBE": -0.17, "PBEsol": -0.04}, "initial-state_part_in_r²SCAN_eV": 1.59, "final-state_part_in_r²SCAN_eV": -1.64}], "in_r²SCAN": {"bader_charge_without_and_with_the_hole_e": [0.03, -1.1], "species'_gain_of_bader_electrons_with_the_hole": 0.62, "correction_for_the_hole's_images_already_included_eV": -0.18}}, {"line": "Pt 4f7/2", "atom": "Pt6", "which_is": "surface Pt bonded to 9 Pt, and to C of the species", "atoms_like_it_with_itself": 2, "bond_lengths_ang": {"Pt": "2.76 to 2.95", "species C": [2.07]}, "height_over_the_clean_face's_outermost_heavy_atom_ang": 0.2, "binding_energy_eV": {"r²SCAN": 71.52, "RPBE": 71.43, "PBEsol": 71.4}, "shifts": [{"from": "the substrate's own line", "eV": {"r²SCAN": 0.46, "RPBE": 0.37, "PBEsol": 0.34}, "initial-state_part_in_r²SCAN_eV": -0.02, "final-state_part_in_r²SCAN_eV": 0.48}], "in_r²SCAN": {"bader_charge_without_and_with_the_hole_e": [0.06, 0.09], "correction_for_the_hole's_images_already_included_eV": 0.0}}, {"line": "Pt 4f7/2", "atom": "Pt7", "which_is": "surface Pt bonded to 9 Pt, and to Ga of the species", "atoms_like_it_with_itself": 3, "bond_lengths_ang": {"Pt": "2.74 to 2.86", "species Ga": [2.48]}, "height_over_the_clean_face's_outermost_heavy_atom_ang": 0.0, "binding_energy_eV": {"r²SCAN": 71.07, "RPBE": 71.02, "PBEsol": 71.01}, "shifts": [{"from": "the substrate's own line", "eV": {"r²SCAN": 0.01, "RPBE": -0.04, "PBEsol": -0.05}, "initial-state_part_in_r²SCAN_eV": -0.29, "final-state_part_in_r²SCAN_eV": 0.3}], "in_r²SCAN": {"bader_charge_without_and_with_the_hole_e": [-0.22, -0.12], "correction_for_the_hole's_images_already_included_eV": 0.0}}], "agreement_of_the_functionals": {"shifts_whose_sign_they_agree_on": 4, "shifts_whose_sign_they_disagree_on": 0, "other_shifts_within_0.1_eV_of_zero_in_one_or_more": 3, "their_mean_span": "0.15 eV, or 39% of the shifts' mean size"}, "clean_face's_top_atoms'_binding_energies_in_r²SCAN_eV": ["Pt bonded to 9 Pt, 0.0 Å deep: 70.72", "Pt bonded to 12 Pt, 2.3 Å deep: 71.01"], "structure": {"about": "In Å, with z along the outward normal. The atoms with lines are numbered, and the rest of the species and the slab's nearest atoms follow.", "cell_ang": [[11.102, 0.0, 0.0], [-5.551, 9.615, 0.0], [0.0, 0.0, 22.0]], "atoms": ["Ga1 0.00 0.00 0.00", "C2 1.33 -4.13 0.40", "C3 -0.17 0.28 1.93", "C4 2.50 -4.86 1.03", "C5 -0.93 1.58 2.18", "Pt6 -2.86 -1.67 -1.65", "Pt7 -1.47 0.77 -1.84", "H 2.55 -5.91 0.71", "H 3.46 -4.39 0.79", "H 2.39 -4.85 2.12", "H 0.38 -4.60 0.65", "H 1.30 -3.08 0.71", "H -1.94 1.54 1.77", "H -1.02 1.77 3.26", "H -0.43 2.44 1.73", "H 0.84 0.31 2.34", "H -0.68 -0.59 2.36", "C -2.37 -2.79 1.13", "C -3.09 -1.67 0.41", "H -2.74 -3.77 0.81", "H -1.29 -2.76 0.95", "H -2.55 -2.69 2.21", "H -2.75 -0.68 0.73", "H -4.17 -1.72 0.57", "Pt 1.36 -4.07 -1.67", "Pt 1.40 0.78 -1.84", "Pt -0.04 -1.68 -1.81", "Pt -2.82 3.14 -1.91", "Pt -4.22 0.76 -1.89", "Pt -4.21 -4.07 -1.90", "Pt -5.60 -1.65 -1.90", "Pt -1.44 -0.87 -4.11", "Pt -1.42 5.56 -1.90", "Pt -0.04 3.17 -1.89", "Pt -1.43 -4.06 -1.90", "Pt -2.81 1.55 -4.18", "Pt -0.05 1.54 -4.16", "Pt -2.81 -3.23 -4.14", "Pt -4.19 -0.86 -4.14", "Pt -5.59 3.15 -1.90", "Pt -8.35 -1.66 -1.88"]}, "run_times": ["the ground state of a slab in VASP, in PBEsol and then RPBE and then r²SCAN (86 atoms): 2,281 s on 16 vCPUs (AMD EPYC).", "a core hole of a slab in VASP, in PBEsol and then RPBE and then r²SCAN, 7 runs (86 atoms): 1,245 to 2,664 s each on 16 vCPUs (AMD EPYC, Intel Xeon)."]}